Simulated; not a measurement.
{"formula": "C6H16Ag2Br4N2", "space_group": "P2_1/c", "property": "Bader charges", "method": {"name": "r²SCAN+rVV10, with Bader's analysis of the density", "program": "our DFT code", "known_error": "In our tests on over 100 crystals, our DFT code's and VASP's mean charges of an element differed by 0.01 e in the median, and by about 0.3 e at most, in perchlorates, where our DFT code's match a calculation with all the electrons."}, "notes": ["Sites are numbered by element in the order of the structure's list, and are given only where an element's atoms differ by 0.05 e or more.", "A Bader charge is not an oxidation state: in a salt it's usually smaller, and in an alloy it also counts how the atoms share the space.", "Our own script averages the atoms' charges, and gives any maximum of the density on a bond between two like atoms of a non-metal or metalloid to those atoms.", "The remaining notes are on the crystal's structure and ground state.", "r²SCAN+rVV10 puts Cu's and Ag's filled d levels too high, so such a compound's gap is typically 0.6 to 1.1 eV too narrow, and can close."], "structure": {"cell": {"a": 7.755, "b": 7.99, "c": 12.846, "beta": 118.58}, "sites": [["Ag", "4e", 0.0133, 0.0318, 0.3928], ["C", "4e", 0.2554, 0.063, 0.108], ["C", "4e", 0.4145, 0.0044, 0.0804], ["C", "4e", 0.4692, 0.6498, 0.4297], ["N", "4e", 0.3227, 0.5912, 0.4656], ["H", "4e", 0.1511, 0.1445, 0.0377], ["H", "4e", 0.1779, 0.5435, 0.6196], ["H", "4e", 0.2166, 0.5174, 0.3993], ["H", "4e", 0.2559, 0.6962, 0.4773], ["H", "4e", 0.3203, 0.1337, 0.1905], ["H", "4e", 0.3894, 0.7124, 0.3442], ["H", "4e", 0.4362, 0.2409, 0.0042], ["H", "4e", 0.487, 0.0843, 0.8525], ["Br", "4e", 0.0531, 0.2067, 0.7747], ["Br", "4e", 0.3266, 0.5574, 0.0964]], "relaxed_in": "r²SCAN+rVV10", "starting_structure": "a measured one from the Crystallography Open Database"}, "values": {"mean_charges_e": {"Ag": 0.45, "C": 0.17, "N": -1.1, "H": 0.17, "Br": -0.6}, "charges_of_unlike_sites_e": {"C1": -0.04, "C2": 0.29, "C3": 0.26, "H1": 0.02, "H2": 0.05, "H3": 0.47, "H4": 0.47, "H5": 0.07, "H6": 0.1, "H7": 0.1, "H8": 0.08}, "mean_basin_volumes_Å3": {"Ag": 22.4, "C": 8.1, "N": 10.1, "H": 5.4, "Br": 36.9}}, "ground_state": {"method": "r²SCAN+rVV10", "program": "our DFT code", "energy_above_hull_meV_per_atom": 76, "magnetic_order": "none"}, "run_times": {"this_property": ["Our DFT code, r²SCAN+rVV10 single point with Bader charges (60 atoms, 60 k-points): 30 s on 16 vCPUs (AMD EPYC)."]}}